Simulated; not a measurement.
{"formula": "La2Pd2Pt4Si", "space_group": "I4/mmm", "property": "Bader charges", "method": {"name": "r²SCAN, with Bader's analysis of the density", "program": "our DFT code", "known_error": "In our tests on over 100 crystals, our DFT code's and VASP's mean charges of an element differed by 0.01 e in the median, and by about 0.3 e at most, in perchlorates, where our DFT code's match a calculation with all the electrons."}, "notes": ["A Bader charge is not an oxidation state: in a salt it's usually smaller, and in an alloy it also counts how the atoms share the space.", "Our own script averages the atoms' charges, and gives any maximum of the density on a bond between two like atoms of a non-metal or metalloid to those atoms.", "Electrons between the atoms, as in an electride, count as an atom's unless the density has a maximum there.", "The values leave out spin–orbit coupling."], "values": {"mean_charges_e": {"La": 1.68, "Pd": -0.45, "Pt": -0.98, "Si": 1.44}, "mean_basin_volumes_Å3": {"La": 18.9, "Pd": 18.4, "Pt": 21.8, "Si": 8.5}}, "structure": {"cell": {"a": 6.228, "c": 8.787}, "sites": [["La", "4d", 0, 0.5, 0.25], ["Pd", "4e", 0, 0, 0.2747], ["Pt", "8h", 0.269, 0.269, 0], ["Si", "2a", 0, 0, 0]], "relaxed_in": "r²SCAN", "starting_structure": "a calculated one from the Alexandria database"}, "ground_state": {"method": "r²SCAN", "program": "our DFT code", "energy_above_hull_meV_per_atom": 51, "magnetic_order": "none"}, "run_times": {"this_property": ["Our DFT code, r²SCAN single point with Bader charges (9 atoms, 8×8×8 k-mesh): 23 s on 4 vCPUs (AMD EPYC)."]}}